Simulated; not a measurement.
{"title": "On bare bixbyite In₂O₃(111), one In atom takes 2 CH₃COO", "sort": "removal by an acid", "process": "A model of a step in thermal atomic layer etching. Materials and reagents are varied systematically, so this pair needn't be a known or workable etch.", "surface": "bare bixbyite In₂O₃(111). The reacting atom is one of the top In atoms, chosen for its low coordination. It starts with 5 O as neighbours.", "notation": "Each energy is that of its equation's right side less the left, so it's negative where energy is released. What isn't in square brackets is a gas.", "series": [{"series": "On oxides, a metal atom takes 2 CH₃COO", "what_changes": "the surface", "here": "bare bixbyite In₂O₃(111)"}, {"series": "On the (111) face of a bixbyite oxide, a metal atom takes 2 CH₃COO", "what_changes": "the compound", "here": "In₂O₃"}, {"series": "On bare bixbyite In₂O₃(111), one In atom takes 2 of an anionic ligand", "what_changes": "the ligand", "here": "CH₃COO"}, {"series": "On bare bixbyite In₂O₃(111), one In atom takes one CH₃COO after another", "what_changes": "their number", "here": 2}], "method": {"slab": "The slab was cut from the bulk crystal, with 3 trilayers, of which the lowest is held. Its back is bare and relaxed. For this record DFT relaxed all but the 40 held atoms of the slab's 120 (In₄₈O₇₂), in a periodic cell of 14.32 by 14.32 Å at 120° (1.78 nm²) that is 27.5 Å high.", "dft": "Plane-wave PAW DFT in our DFT code, with a cutoff of 570 eV (around which the plane waves fade out), the Γ point alone, Gaussian smearing of 0.02 eV and a dipole correction. Each gas is one molecule in a box, at the same cutoff. Structures were converged on r²SCAN+rVV10's own forces, to 0.03 eV/Å unless a doubt says otherwise, by our optimiser, in which a learned potential only chooses the next point. Each energy is then a single point with a search for lower electronic states, magnetic ones included. The values in HSE06-D3(BJ), rev-vdW-DF2, RPBE and ωB97M-V are such single points on r²SCAN+rVV10's structures, and not those methods' own minima or saddles. RPBE has no dispersion term, so can put a state that dispersion binds, as it does a large adsorbed molecule, far too high.", "search": "Each changed surface was searched with the potential PET-MAD-S 1.6, learned from r²SCAN without spin, with D3(BJ) added, in 432 to 480 relaxations from random starts, short hot dynamics, ligands placed anew, hops of anions and hops of protons. Only forms in which every ligand is whole and bonded to the reacting atom, and no other metal atom has moved by over 1.6 Å, were counted. Those counts include a deeper search, from new starts and with more moves of anions, for the surface with 1 CH₃COO on its In atom and 1 H on its O atoms and the surface with 2 CH₃COO on its In atom and 2 H on its O atoms. For the surface with 2 CH₃COO on its In atom and 2 H on its O atoms, DFT also relaxed a form that was found from another start. More starts were then made from these states' forms and their relatives' (with other ligands, or more or fewer, on this slab or a like one), and most were first relaxed and ranked with a second learned potential. Such a start led DFT to the given form of [the surface with 2 CH₃COO on its In atom and 2 H on its O atoms]. This record's counts and times leave out that ranking, and the starts that weren't kept. Molecules' shapes and spins were searched with the learned potential OrbMol-v2. DFT relaxed the lowest one or few of each, and its own lowest is given. A lower form may exist."}, "known_errors": ["This sort missed our check against whether acetylacetone etches oxide powders continuously, a little or not at all, which tests only an order. Over 9 cases, the energy of an atom's whole removal from one flat face in r²SCAN+rVV10 put 7 of 20 like pairs (35%) in the measured order, where the mark was 75% and chance gives 50%. So these energies alone don't tell which oxides an acid etches. No other acid was tested. Split afterwards, 4 of 6 pairs of one valence were right, but only 3 of the other 14. The likely reason is that these energies lack the entropy of the gas that is used up, and so favour a metal that takes more ligands.", "A search with twice the effort and another seed led DFT to a form of one of the changed surfaces over 0.1 eV lower in 11 of 46 repeated cases (by up to 1.33 eV). Those repeats were made without any deeper search. On halides, slabs with 1.5 to 2.1 times the atoms changed 12 cases' energies by 0.076 eV on average (2.1% of their mean size), and by at most 0.22. VASP, on the same structures and where it found the same total moments, changed 26 cases' energies by 0.035 eV on average (1.3% of their mean size), and by at most 0.18. A finer k-mesh changed 24 cases' energies by 0.007 eV on average (0.2% of their mean size), and by at most 0.08.", "With two or more ligands on the atom, one search alone can miss a far lower form. ", "Molecules and crystals passed our check of the changes between like cases, against measured or tabulated enthalpies, which include the vibrations that these energies lack. r²SCAN+rVV10's mean errors, with their shares of the enthalpies' mean size, were 0.17 eV (5%) for 19 sublimations of halides, 0.10 eV (9%) for 13 gaseous dimers and adducts, 0.31 eV (33%) for 9 gas reactions that each exchange two to four F for Cl (half of it from InF₃ alone) and 0.33 eV (35%) for 4 reactions that form gaseous acetylacetonates. In the first two groups its values mostly lie above the enthalpies. On r²SCAN+rVV10's structures the four shares were 4, 8, 50 and 52% in HSE06-D3(BJ); 11, 10, 39 and 46% in rev-vdW-DF2; 43, 42, 41 and 53% in RPBE; 4, 5, 35 and 24% in ωB97M-V.", "Energies are electronic ones, extrapolated to no smearing, with no zero-point, thermal or entropy terms and no spin–orbit coupling. They hold for this slab and coverage, and the slab's size wasn't varied for this case.", "These are differences between minima. No barrier was calculated, nor any decomposition of the ligands, and each gas is the one written molecule, though some would condense or form larger ones."], "values": [{"quantity": "energy to take up the last ligand from its acid", "definition": "[the surface with 1 CH₃COO on its In atom and 1 H on its O atoms] + CH₃COOH → [the surface with 2 CH₃COO on its In atom and 2 H on its O atoms]", "eV": {"r²SCAN+rVV10": -1.82, "HSE06-D3(BJ)": -1.62, "rev-vdW-DF2": -1.43, "RPBE": -0.4, "ωB97M-V": -1.9}, "agreement": "The 4 methods with dispersion agree on the sign, and span 0.47 eV, or 26% of r²SCAN+rVV10's value. RPBE, without dispersion, has the same sign as r²SCAN+rVV10."}], "notes": ["In the search for the surface with 1 CH₃COO on its In atom and 1 H on its O atoms, the learned potential met a form 0.41 eV below its own lowest, in which a ligand was no longer bonded to the reacting atom, and which DFT didn't calculate. That form was passed over, so the state may be metastable.", "In the search for the surface with 2 CH₃COO on its In atom and 2 H on its O atoms, the learned potential met a form 0.63 eV below the given one, in which a ligand was no longer bonded to the reacting atom, and which DFT didn't calculate. That form was passed over, so the state may be metastable.", "With 2 CH₃COO, 1 of the surface's own O has changed site. That state's energy includes this, on which the methods can differ much."], "states": {"about": "All of these are r²SCAN+rVV10's, unless a key names another method. An atom's number is its place in the cell, and a bonded neighbour is any atom within about 1.3 times the sum of the covalent radii. A slab's gap and edges are those of the whole thin slab at its k-points, surface states and underside included, so they aren't the material's own. The dipole is the whole cell's, and is positive where its positive end is on top. Numbers differ from state to state. Positions are those of the reacting atom, its ligands and their bonded neighbours, or of the atoms around a vacancy, with the vacuum along +z.", "each": [{"state": "the starting surface", "formula": "In₄₈O₇₂", "bonded_neighbours_Å": {"In107": "O116 2.10, O78 2.13, O109 2.13, O110 2.15, O89 2.30"}, "bonds_that_tie_it_to_the_surface_Å": {"In107": [2.1, 2.13, 2.13, 2.15, 2.3]}, "bader_charges_e": {"In107": 1.91}, "gap_eV": {"r²SCAN+rVV10": 1.42, "HSE06-D3(BJ)": 2.39}, "band_edges_from_the_vacuum_eV": {"r²SCAN+rVV10": {"highest_filled": -6.51, "lowest_empty": -5.09}, "HSE06-D3(BJ)": {"highest_filled": -7.19, "lowest_empty": -4.8}}, "dipole_e_Å": 0.0, "positions_Å": "O78 5.51 3.12 10.99; O89 3.23 4.23 12.35; In107 5.17 3.21 13.09; O109 6.97 2.15 13.48; O110 5.53 5.29 13.48; O116 3.66 1.83 13.58"}, {"state": "the surface with 1 CH₃COO on its In atom and 1 H on its O atoms", "formula": "In₄₈C₂H₄O₇₄", "other_starts_relaxed_by_dft_lie_higher_by_eV": [0.09, 0.12, 0.37], "bonded_neighbours_Å": {"In107": "O116 2.10, O110 2.15, O109 2.16, O78 2.22, O121 2.29, O89 2.33", "H128": "O119 0.96"}, "bonds_that_tie_it_to_the_surface_Å": {"In107": [2.1, 2.15, 2.16, 2.22, 2.33]}, "ligands'_bonds_to_metal_atoms_Å": ["CH₃COO: O121–In107 2.29, O124–In105 2.18"], "rise_from_its_starting_place_Å": 0.12, "bader_charges_e": {"In107": 1.99, "O121": -1.26, "O124": -1.28, "sum over the ligands": -0.74}, "gap_eV": {"r²SCAN+rVV10": 1.47, "HSE06-D3(BJ)": 2.46}, "dipole_e_Å": 0.31}, {"state": "the surface with 2 CH₃COO on its In atom and 2 H on its O atoms", "formula": "In₄₈C₄H₈O₇₆", "other_starts_relaxed_by_dft_lie_higher_by_eV": [0.23, 0.73, 0.73], "bonded_neighbours_Å": {"In107": "O110 2.08, O109 2.11, O78 2.17, O123 2.23, O89 2.26, O133 2.41", "H121": "O116 0.96", "H122": "O119 0.96"}, "bonds_that_tie_it_to_the_surface_Å": {"In107": [2.08, 2.11, 2.17, 2.26]}, "ligands'_bonds_to_metal_atoms_Å": ["CH₃COO: O123–In107 2.23, O126–In102 2.19", "CH₃COO: O130–In105 2.22, O133–In93 2.28, O133–In105 2.59, O133–In107 2.41"], "rise_from_its_starting_place_Å": 0.09, "bader_charges_e": {"In107": 1.97, "O123": -1.26, "O126": -1.27, "O130": -1.24, "O133": -1.3, "sum over the ligands": -1.41}, "gap_eV": {"r²SCAN+rVV10": 1.48, "HSE06-D3(BJ)": 2.46}, "band_edges_from_the_vacuum_eV": {"r²SCAN+rVV10": {"highest_filled": -5.83, "lowest_empty": -4.35}, "HSE06-D3(BJ)": {"highest_filled": -6.55, "lowest_empty": -4.08}}, "dipole_e_Å": 0.67, "positions_Å": "O78 5.53 3.08 11.05; O89 3.29 4.06 12.38; In93 3.30 -0.31 12.73; In102 3.62 6.23 12.99; In105 1.71 2.85 13.02; In107 5.30 3.41 13.18; O109 6.98 2.17 13.52; O110 5.58 5.47 13.25; O116 10.24 8.09 14.35; O119 -0.17 1.99 13.98; H121 10.17 7.98 15.30; H122 -0.15 2.02 14.95; O123 4.70 3.82 15.28; C124 3.86 4.68 15.70; C125 3.67 4.78 17.19; O126 3.16 5.45 14.99; H127 3.93 5.79 17.51; H128 4.27 4.05 17.72; H129 2.61 4.64 17.41; O130 2.24 2.40 15.13; C131 3.29 1.72 15.01; C132 3.87 0.96 16.15; O133 3.84 1.61 13.84; H134 4.96 1.04 16.12; H135 3.47 1.32 17.10; H136 3.60 -0.09 16.01"}, {"state": "CH₃COOH", "formula": "C₂H₄O₂", "bonded_neighbours_Å": {"H1": "O2 0.97"}, "bader_charges_e": {"H1": 0.59, "O5": -1.23}}]}, "run_times": ["r²SCAN+rVV10 relaxation in our DFT code, with the learned potential PET-MAD choosing the steps, 10 runs (120 to 136 atoms): 43 to 423 s each on 16 vCPUs (AMD EPYC, AMD EPYC 9755, Intel Xeon).", "r²SCAN+rVV10 single point in our DFT code, with a search for lower electronic states, 10 runs (120 to 136 atoms): 70 to 242 s each on 16 vCPUs (AMD EPYC, AMD EPYC 9755, Intel Xeon).", "search for low forms with the learned potential PET-MAD and D3(BJ), 6 runs (122 to 136 atoms): 1,294 to 3,227 s each on 16 vCPUs (AMD EPYC, Intel Xeon).", "search for low forms with the learned potential PET-MAD and D3(BJ), 2 runs (120 to 122 atoms): 1,525 to 2,192 s each on 32 vCPUs (AMD EPYC).", "rev-vdW-DF2 single point in our DFT code, with a search for lower electronic states, 3 runs (120 to 136 atoms): 56 to 176 s each on 16 vCPUs (AMD EPYC, AMD EPYC 9755).", "RPBE single point in our DFT code, with a search for lower electronic states, 3 runs (120 to 136 atoms): 35 to 120 s each on 16 vCPUs (AMD EPYC, AMD EPYC 9755).", "HSE06-D3(BJ) single point in our DFT code, with a search for lower electronic states, 2 runs (120 to 136 atoms): 15 to 20 s each on one H100.", "ωB97M-V single point in our DFT code, with a search for lower electronic states (120 atoms): 31 s on one H200.", "HSE06-D3(BJ) single point in our DFT code, with a search for lower electronic states (128 atoms): 916 s on 16 vCPUs (Intel Xeon).", "ωB97M-V single point in our DFT code, with a search for lower electronic states (128 atoms): 1,339 s on 16 vCPUs (AMD EPYC).", "ωB97M-V single point in our DFT code, with a search for lower electronic states (136 atoms): 39 s on one H100.", "search for a molecule's low forms with the learned potential OrbMol-v2 (8 atoms): 14 s on 8 vCPUs (Intel Xeon).", "r²SCAN+rVV10 relaxation of a molecule in our DFT code, with the learned potential OrbMol-v2 choosing the steps (8 atoms): 18 s on 16 vCPUs (AMD EPYC).", "r²SCAN+rVV10 single point of a molecule in our DFT code, with a search for lower electronic states (8 atoms): 40 s on 8 vCPUs (AMD EPYC).", "rev-vdW-DF2 single point of a molecule in our DFT code, with a search for lower electronic states (8 atoms): 25 s on 8 vCPUs (AMD EPYC).", "RPBE single point of a molecule in our DFT code, with a search for lower electronic states (8 atoms): 12 s on 8 vCPUs (AMD EPYC).", "HSE06-D3(BJ) single point of a molecule in our DFT code, with a search for lower electronic states (8 atoms): 28 s on 8 vCPUs (AMD EPYC).", "ωB97M-V single point of a molecule in our DFT code, with a search for lower electronic states (8 atoms): 117 s on 8 vCPUs (AMD EPYC)."]}